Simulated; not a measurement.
{"formula": "Hf2Ti2N3", "space_group": "C2/m", "property": "relaxed structure and formation energy", "method": {"name": "r²SCAN", "program": "dft", "known_error": "On compounds other than oxides and halides in our tests, it missed measured formation enthalpies by 0.06 eV per atom and volumes by 1.6% on average. Its competing phases and elements may have used any of our builds. Put on one zero, their energies agreed within 0.13 meV per atom in nine of ten, but about one magnetic run in fifty ended in another state."}, "notes": ["A learned potential took the relaxation's first steps, and DFT finished it. No distortion of lower symmetry was looked for, except any that an order of spins or orbitals brings, so the crystal may be unstable against one.", "The values with spin–orbit coupling rest on a further run, with no atom moved. All the others leave it out.", "The hull is built from a list of measured and predicted phases of these elements, in the same method. Most of those were relaxed by a learned potential and then loosely by DFT, which in a few left the potential's cell as it was.", "In our tests the cohesive energies of 22 transition metals missed by 0.4 eV per atom on average, and a compound carries its elements' errors in proportion.", "The states at the Fermi level are averaged over about 0.1 eV.", "A label such as N1 counts that element's sites, in the structure's order.", "The formation energy is relative to hcp Hf, ω-Ti (lower in r²SCAN than its usual form) and N₂ molecules.", "Our list of phases has no other structure of this formula, so none was compared."], "values": {"formation_energy_eV_per_atom": -1.745, "energy_above_hull_meV_per_atom": 0, "cohesive_energy_eV_per_atom": 6.95, "band_gap_eV": 0.0, "states_at_fermi_level_per_eV_per_atom": 0.42, "unenhanced_sommerfeld_coefficient_mJ_per_K2_per_mol_of_atoms": 1.0, "density_g_per_cm3": 9.78, "volume_Å3_per_atom": 12.0, "magnetic_order": "none", "formation_energy_with_spin_orbit_eV_per_atom": -1.743, "band_gap_with_spin_orbit_eV": 0.0, "states_at_fermi_level_with_spin_orbit_per_eV_per_atom": 0.42, "dimensions_of_bonding": 3, "is_polar": false, "nearest_neighbours_Å": {"Ti–N": 2.07, "Hf–N": 2.21}, "neighbours": {"Hf": "5 N (1 at 2.21, 2 at 2.24 and 2 at 2.27 Å), 7 Ti at 3.01 to 3.10 Å and 5 Hf (2 at 3.14, 2 at 3.26 and 1 at 3.28 Å)", "Ti": "4 N (1 at 2.07, 1 at 2.09 and 2 at 2.12 Å), 4 Ti (2 at 2.84 and 2 at 3.14 Å) and 7 Hf at 3.01 to 3.10 Å", "N1": "2 Ti at 2.07 Å and 4 Hf at 2.27 Å", "N2": "3 Ti (1 at 2.09 and 2 at 2.12 Å) and 3 Hf (1 at 2.21 and 2 at 2.24 Å)"}, "lowest_mixture_of_other_formulas": [{"formula": "HfTi2N2", "space_group": "Immm", "share_of_atoms": 0.714, "formation_energy_eV_per_atom": -1.675, "structure_is_from": "Alexandria"}, {"formula": "HfN", "space_group": "P6_3/mmc", "share_of_atoms": 0.286, "formation_energy_eV_per_atom": -1.918, "structure_is_from": "OQMD"}], "energy_above_that_mixture_meV_per_atom": 0}, "structure": {"cell": {"a": 10.553, "b": 3.137, "c": 5.27, "beta": 105.55}, "sites": [["Hf", "4i", 0.3841, 0, 0.1541], ["Ti", "4i", 0.1428, 0, 0.3559], ["N", "2a", 0, 0, 0], ["N", "4i", 0.2477, 0, 0.7531]], "relaxed_in": "r²SCAN", "before_relaxation": {"source": "a calculated one from the Open Quantum Materials Database", "space_group": "C2/m", "cell": {"a": 10.509, "b": 3.142, "c": 5.288, "beta": 104.92}, "sites": [["Hf", "4i", 0.3824, 0, 0.1464], ["Ti", "4i", 0.1429, 0, 0.3578], ["N", "2a", 0, 0, 0], ["N", "4i", 0.2477, 0, 0.7527]]}}, "notes_on_the_results": {"notes": ["Through its 5 N, Hf shares edges with 5 Hf and 3 Ti, and corners with 2 Hf (Hf–N–Hf 180°) and 7 Ti. Through its 4 N, Ti shares edges with 3 Hf and 2 Ti, and corners with 7 Hf and 3 Ti (Ti–N–Ti 96 to 180°).", "The HfN in the mixture lies 39 meV per atom below a measured form, which is in space group Fm-3m (COD 1539063).", "The relaxed crystal is itself among the listed phases, one from Alexandria.", "No lower state came from starting with parallel or opposed spins."]}, "run_times": {"relaxation_and_ground_state": ["The learned potential PET-MAD, first guess at the structure, which DFT may not use (7 atoms): 12 s on 4 vCPUs (AMD EPYC).", "r²SCAN single point, 8 runs: from 6 s (7 atoms, 120 k-points, spin-polarised) to 24 s (14 atoms, 225 k-points, spin-polarised, light settings) on 4 vCPUs, summing to 92 s.", "r²SCAN single point, 5 runs (spin-polarised, light settings): from 4 s (7 atoms, 432 k-points) to 33 s (14 atoms, 240 k-points) on 16 vCPUs, summing to 73 s.", "r²SCAN single point (7 atoms, 432 k-points, spin-polarised, light settings): 3 s on one H100 GPU.", "r²SCAN relaxation (7 atoms, 432 k-points, 6 steps): 12 s on 4 vCPUs (AMD EPYC 9R05).", "r²SCAN single point with band energies (7 atoms, 540 k-points, bands at 732 k-points): 7 s on 16 vCPUs (AMD EPYC).", "r²SCAN single point with density of states (7 atoms, 225 k-points, 1,800-point k-mesh for the density of states): 16 s on 4 vCPUs (AMD EPYC).", "r²SCAN+SOC single point with density of states (7 atoms, 225 k-points, 1,800-point k-mesh for the density of states): 37 s on 16 vCPUs (AMD EPYC).", "Together these used 40 vCPU-minutes and 3 s of an H100."]}}